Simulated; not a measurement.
{"material": "I4/m Hf₅Te₄(110) on Fm-3m YH₂(111)", "family": "joints between two conductors", "design": {"substrate": "YH2", "film": "Hf5Te4", "fit": 1}, "method": "One abrupt interface between two stoichiometric slabs in vacuum, at 0 K, with the film strained to the substrate. Indices are on the axes of each space group's standard setting. Each crystal was relaxed beforehand in r²SCAN+rVV10 in VASP. The learned potential PET-MAD ranked its faces and endings, and with D3 chose the arrangement, and but for magnetic metals and some other magnets set the film's thinning and inner displacements and each slab's far face, which DFT holds as they are. r²SCAN+rVV10 in our DFT code (PAW, 480 eV, dipole correction) relaxed up to 6 Å on each side of the interface, and the same atoms of each slab alone, for up to three pairs of endings. The values are those of the pair with the highest work of separation less the cost of its two cuts, which is the potential's less what the bare slabs gain in DFT.", "check_against_measurements": {"summary": "The works were compared with published values for 30 pairs. The 6 pairs of solid elements, whose values rest on estimated surface energies, were 0.27 J/m² off (root mean square), but the 24 of a metal on a carbide, nitride or boride, mostly measured as liquid drops and then raised by 28% (the median by which the solid metals' calculated surface energies exceed their liquids' measured surface tensions), were 1.3 J/m² too high on average, and their differences hardly beat predicting none (1.15 against 1.26 J/m²). The work functions of 41 faces, nearly all of elements, were 0.31 eV off, and 0.11 eV too low on average. Works between other compounds, and the distance, are unchecked. About a fifth of the library was added after this comparison: most of its magnets, ordered alloys and semimetals, every crystal of over 24 atoms, and those with Pr, Nd or a noble gas.", "properties": {"work of separation": {"bar": "missed, with an error in a change of 1.18 J/m², against a bar of 0.45 and 1.44 for predicting no change", "least_change_taken_as_resolved": "1.45 J/m²"}, "contact potential": {"bar": "missed, with an error in a change of 0.41 eV, against a bar of 0.30 and 0.82 for predicting no change", "least_change_taken_as_resolved": "0.45 eV"}}}, "warnings": ["Nothing tests how far the two crystals would react in time, or whether this interface could be grown. Other faces, endings or oxygen contents can give very different values."], "caution": "Some of these results are doubtful; see the notes after them.", "substrate": {"formula": "YH2", "space_group": "Fm-3m", "lattice_lengths_A": [5.192, 5.192, 5.192], "face": "(111)", "cells_in_the_ending": 1, "outer_planes_before_relaxing": "H, Y at 0.7 Å, H at 1.5 Å, H at 3.0 Å", "on_the_relaxed_bare_face": "each element's outermost atom lies at a depth of 0.0 Å for H and 0.9 Å for Y", "bare_work_function_eV": 2.91}, "film": {"formula": "Hf5Te4", "space_group": "I4/m", "lattice_lengths_A": [10.664, 10.664, 3.773], "face": "(110)", "cells_in_the_ending": 1, "outer_planes_before_relaxing": "HfTe, Te at 0.8 Å, Hf at 2.1 Å, Hf at 2.5 Å", "on_the_relaxed_bare_face": "each element's outermost atom lies at a depth of 0.0 Å for Te and 0.4 Å for Hf", "note": "The lattice lengths are the unstrained crystal's, and the bare levels the strained film's.", "bare_work_function_eV": 3.47}, "fit": "3 cells of Hf₅Te₄(110) on 7 of YH₂(111), with [001] along [10-1], in 81.7 Å² and 138 atoms; the film is strained by −1.6% and −2.7% in the plane and +1.8% along its normal", "values": {"work_of_separation_J_per_m2": 1.09, "shortest_distance_across_A": 2.07, "contact_potential_eV": 0.57}, "standard_errors": {}, "definitions": {"work_of_separation_J_per_m2": "The energy to part the interface into two relaxed slabs, with the film still strained.", "shortest_distance_across_A": "The shortest distance between an atom of the substrate and one of the film.", "contact_potential_eV": "The film's work function less the substrate's, on the bare faces that join."}, "search": ["the learned potential PET-MAD, with D3's dispersion, relaxed 32 placings, and has a work of separation of 1.36 J/m² for this one", "YH₂ ends, before relaxing and in one cell of its face, in H, Y at 0.7 Å, H at 1.5 Å, H at 3.0 Å", "Hf₅Te₄ ends, before relaxing and in one cell of its face, in HfTe, Te at 0.8 Å, Hf at 2.1 Å, Hf at 2.5 Å"], "other_endings": [], "bonding": "shortest distance across 2.07 Å (Hf–H, the film's atom first); contacts within 1.17 times their covalent radii and 0.7 Å of both atoms' shortest: Hf–H 3.7 per nm² at 2.07–2.09 Å, Te–Y 8.6 per nm² at 3.01–3.42 Å", "structure": {"cell_A": [[3.671, 0.0, 0.0], [-1.836, 22.254, 0.0], [0.0, 0.0, 38.4]], "symbols": "H Y H H Y H H Y H H Y H H Y H H Y H H Y H H Y H H Y H H Y H H Y H H Y H H Y H H Y H H Y H H Y H H Y H H Y H H Y H H Y H H Y H H Y H H Y H H Y H H Y H H Y H H Y H H Y H Te Hf Te Hf Hf Hf Te Hf Te Te Hf Te Hf Hf Hf Te Hf Te Te Hf Te Hf Hf Hf Te Hf Te Te Hf Te Hf Hf Hf Te Hf Te Te Hf Te Hf Hf Hf Te Hf Te Te Hf Te Hf Hf Hf Te Hf Te", "substrate_atoms": 84, "positions_from_the_learned_potential_A": [[-0.01, 2.12, 6.5], [1.83, 22.25, 7.43], [1.82, 1.06, 8.11], [1.83, 22.25, 9.63], [1.83, 1.06, 10.4], [-0.01, 2.12, 11.14], [1.79, 1.06, 12.66], [-0.04, 2.11, 13.43], [1.77, 22.23, 14.12], [-0.12, 2.07, 15.68], [1.65, 22.16, 16.32], [1.29, 1.1, 17.38], [1.83, 5.3, 6.5], [1.83, 3.17, 7.43], [-0.01, 4.24, 8.11], [1.83, 3.18, 9.63], [-0.01, 4.24, 10.4], [1.83, 5.3, 11.14], [-0.01, 4.23, 12.67], [1.83, 5.29, 13.41], [1.79, 3.19, 14.25], [1.84, 5.35, 15.7], [1.75, 3.14, 16.53], [-0.08, 4.25, 16.88], [-0.01, 8.48, 6.5], [-0.01, 6.35, 7.43], [1.82, 7.41, 8.11], [-0.01, 6.36, 9.63], [1.83, 7.42, 10.4], [-0.01, 8.48, 11.14], [1.85, 7.41, 12.65], [0.02, 8.48, 13.38], [0.0, 6.35, 14.15], [0.05, 8.55, 15.62], [0.03, 6.43, 16.37], [1.98, 7.64, 17.26], [1.83, 11.66, 6.5], [1.83, 9.53, 7.43], [-0.01, 10.59, 8.11], [1.83, 9.54, 9.63], [-0.01, 10.59, 10.4], [1.83, 11.66, 11.14], [0.03, 10.61, 12.65], [1.88, 11.66, 13.35], [1.87, 9.56, 14.13], [1.93, 11.7, 15.61], [1.88, 9.66, 16.35], [0.06, 10.72, 16.84], [-0.01, 14.84, 6.5], [-0.01, 12.71, 7.43], [1.82, 13.77, 8.11], [-0.01, 12.72, 9.63], [1.83, 13.77, 10.4], [-0.01, 14.84, 11.14], [1.87, 13.79, 12.66], [0.04, 14.87, 13.34], [0.06, 12.75, 14.14], [0.13, 14.93, 15.57], [0.13, 12.8, 16.35], [1.97, 13.78, 15.78], [1.83, 18.02, 6.5], [1.83, 15.89, 7.43], [-0.01, 16.95, 8.11], [1.83, 15.89, 9.63], [-0.01, 16.95, 10.4], [1.83, 18.01, 11.14], [0.0, 16.97, 12.65], [1.84, 18.01, 13.4], [1.88, 15.88, 14.13], [1.86, 17.92, 15.69], [1.97, 15.81, 16.37], [0.16, 16.74, 17.35], [-0.01, 21.2, 6.5], [-0.01, 19.07, 7.43], [1.82, 20.13, 8.11], [-0.01, 19.07, 9.63], [1.83, 20.13, 10.4], [-0.01, 21.19, 11.14], [1.8, 20.12, 12.65], [-0.05, 21.18, 13.37], [-0.01, 19.06, 14.22], [-0.14, 21.12, 15.64], [0.01, 19.0, 16.43], [1.85, 20.02, 16.74], [0.4, 16.99, 31.9], [2.23, 0.02, 31.48], [-1.44, 20.15, 31.17], [-1.43, 17.67, 29.74], [0.4, 0.43, 29.23], [0.4, 20.29, 28.88], [0.4, 17.76, 27.5], [2.24, 15.7, 26.77], [-1.43, 20.91, 26.69], [2.24, 17.07, 24.21], [0.4, 0.02, 24.14], [0.41, 20.2, 23.46], [0.38, 17.69, 22.04], [2.27, 0.45, 21.67], [-1.41, 20.32, 21.23], [2.18, 17.85, 19.77], [0.31, 15.74, 19.19], [0.46, 20.96, 19.04], [2.24, 9.57, 31.9], [2.23, 14.85, 31.48], [0.4, 12.73, 31.17], [0.4, 10.26, 29.74], [0.4, 15.27, 29.23], [2.24, 12.87, 28.88], [2.24, 10.34, 27.5], [0.4, 8.28, 26.77], [0.4, 13.49, 26.69], [0.4, 9.65, 24.21], [0.4, 14.85, 24.14], [2.22, 12.8, 23.36], [2.23, 10.25, 22.01], [2.2, 15.28, 21.58], [0.36, 12.83, 21.1], [0.4, 10.27, 19.7], [2.22, 8.1, 19.26], [2.14, 13.51, 18.89], [0.4, 2.15, 31.9], [0.4, 7.44, 31.48], [2.24, 5.31, 31.17], [2.24, 2.84, 29.74], [2.24, 7.85, 29.23], [0.4, 5.45, 28.88], [0.4, 2.92, 27.5], [2.24, 0.87, 26.77], [2.24, 6.07, 26.69], [2.24, 2.23, 24.21], [2.24, 7.43, 24.14], [0.41, 5.33, 23.57], [0.44, 2.83, 22.06], [0.4, 7.83, 21.7], [2.25, 5.41, 21.38], [2.31, 3.0, 19.79], [0.52, 0.92, 19.28], [0.4, 5.95, 19.28]], "relaxed_positions_A": [[-0.01, 2.12, 6.5], [1.83, 22.25, 7.43], [1.82, 1.06, 8.11], [1.83, 22.25, 9.63], [1.83, 1.06, 10.4], [-0.01, 2.12, 11.14], [1.8, 1.05, 12.63], [-0.04, 2.1, 13.43], [1.78, 22.23, 14.11], [-0.1, 2.06, 15.67], [1.63, 22.15, 16.32], [1.34, 1.06, 17.34], [1.83, 5.3, 6.5], [1.83, 3.17, 7.43], [-0.01, 4.24, 8.11], [1.83, 3.18, 9.63], [-0.01, 4.24, 10.4], [1.83, 5.3, 11.14], [-0.02, 4.22, 12.66], [1.82, 5.29, 13.39], [1.79, 3.18, 14.23], [1.84, 5.3, 15.7], [1.77, 3.1, 16.5], [-0.06, 4.24, 16.9], [-0.01, 8.48, 6.5], [-0.01, 6.35, 7.43], [1.82, 7.41, 8.11], [-0.01, 6.36, 9.63], [1.83, 7.42, 10.4], [-0.01, 8.48, 11.14], [1.83, 7.4, 12.62], [0.0, 8.47, 13.39], [-0.01, 6.34, 14.14], [-0.01, 8.51, 15.6], [0.03, 6.42, 16.35], [1.97, 7.57, 17.25], [1.83, 11.66, 6.5], [1.83, 9.53, 7.43], [-0.01, 10.59, 8.11], [1.83, 9.54, 9.63], [-0.01, 10.59, 10.4], [1.83, 11.66, 11.14], [0.02, 10.59, 12.64], [1.85, 11.64, 13.34], [1.84, 9.55, 14.12], [1.89, 11.66, 15.63], [1.77, 9.6, 16.33], [-0.04, 10.68, 16.88], [-0.01, 14.84, 6.5], [-0.01, 12.71, 7.43], [1.82, 13.77, 8.11], [-0.01, 12.72, 9.63], [1.83, 13.77, 10.4], [-0.01, 14.84, 11.14], [1.86, 13.77, 12.65], [0.02, 14.87, 13.31], [0.04, 12.75, 14.15], [0.12, 14.9, 15.57], [0.1, 12.76, 16.36], [1.94, 13.74, 15.77], [1.83, 18.02, 6.5], [1.83, 15.89, 7.43], [-0.01, 16.95, 8.11], [1.83, 15.89, 9.63], [-0.01, 16.95, 10.4], [1.83, 18.01, 11.14], [-0.0, 16.97, 12.63], [1.83, 17.99, 13.4], [1.87, 15.88, 14.11], [1.86, 17.91, 15.68], [1.96, 15.79, 16.33], [0.15, 16.74, 17.29], [-0.01, 21.2, 6.5], [-0.01, 19.07, 7.43], [1.82, 20.13, 8.11], [-0.01, 19.07, 9.63], [1.83, 20.13, 10.4], [-0.01, 21.19, 11.14], [1.8, 20.11, 12.64], [-0.05, 21.17, 13.38], [-0.01, 19.05, 14.19], [-0.16, 21.09, 15.63], [0.0, 19.0, 16.39], [1.84, 20.0, 16.86], [0.42, 17.02, 31.96], [2.25, 0.05, 31.54], [-1.42, 20.18, 31.23], [-1.42, 17.71, 29.8], [0.42, 0.46, 29.29], [0.42, 20.32, 28.94], [0.42, 17.79, 27.56], [2.25, 15.73, 26.83], [-1.42, 20.94, 26.75], [2.26, 17.1, 24.27], [0.42, 0.05, 24.2], [0.43, 20.23, 23.5], [0.39, 17.72, 22.08], [2.27, 0.5, 21.7], [-1.4, 20.35, 21.29], [2.19, 17.9, 19.82], [0.31, 15.83, 19.15], [0.49, 21.03, 19.1], [2.25, 9.6, 31.96], [2.25, 14.89, 31.54], [0.42, 12.76, 31.23], [0.42, 10.29, 29.8], [0.42, 15.3, 29.29], [2.25, 12.9, 28.94], [2.26, 10.37, 27.56], [0.42, 8.32, 26.83], [0.42, 13.52, 26.75], [0.42, 9.68, 24.27], [0.42, 14.88, 24.2], [2.23, 12.84, 23.4], [2.26, 10.3, 22.09], [2.22, 15.34, 21.62], [0.38, 12.89, 21.15], [0.46, 10.31, 19.82], [2.28, 8.19, 19.22], [2.14, 13.59, 18.92], [0.42, 2.18, 31.96], [0.42, 7.47, 31.54], [2.25, 5.34, 31.23], [2.26, 2.87, 29.8], [2.25, 7.88, 29.29], [0.42, 5.48, 28.94], [0.42, 2.96, 27.56], [2.25, 0.9, 26.83], [2.25, 6.1, 26.75], [2.26, 2.27, 24.27], [2.26, 7.47, 24.2], [0.43, 5.36, 23.6], [0.45, 2.88, 22.12], [0.44, 7.88, 21.72], [2.28, 5.43, 21.42], [2.32, 3.04, 19.87], [0.53, 0.98, 19.27], [0.44, 6.02, 19.31]], "largest_force_eV_per_A": 0.061}, "notes_on_the_results": {"warnings": ["The joined cell has rearranged, moving an atom of H in YH₂ by 1.4 Å, and another search could end elsewhere."]}, "run_times": ["structure search with the learned potential PET-MAD and D3 (138 atoms): 190 s on 16 vCPUs (AMD EPYC).", "r²SCAN+rVV10 relaxation of a slab in our DFT code, 3 runs (54 to 138 atoms): 77 to 544 s each on 16 vCPUs (AMD EPYC).", "r²SCAN+rVV10 single point of a slab in our DFT code, 3 runs (54 to 138 atoms): 39 to 392 s each on 16 vCPUs (AMD EPYC, Intel Xeon)."]}